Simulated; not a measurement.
{"film": "amorphous Sn–Zn oxide (Sn:Zn = 1:1)", "defect": "one H in an oxygen vacancy", "series": "Single H atoms in oxygen vacancies in amorphous Sn–Zn oxide (Sn:Zn = 1:1), from site to site", "method": "Plane-wave PAW DFT in our DFT code, at the one k-point (¼, ¼, ¼) and at the film's own fixed lattice. r²SCAN found the structures, with the middle of a smooth cutoff at 330 eV in the searches and then at 540 eV. HSE06, DD-PBE0 and HISS are single points at those structures, at 510 eV. DD-PBE0 has 1/ε∞ = 0.263 of exact exchange, by the film's calculated ε∞, and HISS is a double range-separated hybrid. An even number of electrons was relaxed without spin, and then tested for a lower magnetic state in r²SCAN, but in the hybrids only at saddles with a narrow gap. \"HSE06, relaxed\" is no single point, but has each structure converged again in HSE06. At each charge DFT relaxed starting structures about the site, and for a full shell that stayed there a learned potential proposed more. The lowest form at the site was taken, which needn't be the lowest in the cell. Where hops were searched, it then settled, step by step, into any lower minimum that it reaches with its electrons kept, either over less than 0.2 eV or, if that minimum is no hop away, by a way no higher than its lowest hop. Values are for the settled form unless they say otherwise. Only forms with the H on metal were searched, and a hydroxyl beside trapped electrons may lie lower, as one did by 1.1 eV in r²SCAN in a cell of amorphous SnO₂. Further electrons count as the defect's if a metal within 4.2 Å of the H has a good share of them, so their trap may be a new bond beside it. Some starts at −1 moved metals, an O or the H by 1 to 3 Å to make room for one, and how fast such a form arises is unknown. The learned potential followed up only the first round of those starts, and only where that gave a new or lower form. A formation energy has the Fermi level at the conduction edge, counts O from ½O₂ and H from ½H₂ at rest, and has Kumagai and Oba's correction for a charge's images. A level (q/q′) is the Fermi level at which those charges tie. Levels are counted from the same method's conduction edge in the perfect cell, with its atoms at rest, so a negative one is in the gap and a positive one in the band. That edge is at Γ, from a 2×2×2 mesh. Electrons that spread over more than a quarter of the atoms are the band's, and give no value. Atoms' shares and charges, lengths and harmonic wavenumbers are r²SCAN's. A free energy adds the ideal gas and three modes for each atom that comes or goes, and no other change in the film's vibrations or edges. To see whether the glass itself had relaxed, each full shell's form was undone, with any missing O put back in the best of up to 25 holes. A form one hop away wasn't, and may include such a gain. It's the end of one of the lowest few hops, and others may end lower. A metal counts as bonded to O and to H within 2.6 and 2.35 Å for Sn and 2.5 and 2.25 Å for Zn. A bond to O is broken or made if it passes that by 0.15 Å on both sides. Coordinates are in Å from the O, the vacant site, the H or the middle of two H.", "film's_making": "The film is modelled by 6 cubic and periodic cells of 155 atoms, with no surface and no hydrogen of their own. They're fully oxidised (Sn at +4, Zn at +2), so no cation dopes them, and they have no carriers. A learned potential cooled each from a melt, at 30 K/ps from 1,900 to 700 K, at no pressure. Its cations began mixed at random, and cells so small can't show whether they would separate. r²SCAN relaxed the cells to zero pressure, though a cube keeps a shear stress, mostly of 1 to 2 GPa, and aged them: it put a vacancy (neutral, and +2) or a proton at each O, or a hydride beside each metal atom, relaxed, undid that and relaxed again, and kept forms that were over 0.04 eV lower with no O–O or metal–metal bond. A wider search can still find lower ones. A sputtered or ALD film isn't made so, and its structure may differ.", "known_errors": "A random sample of defects was repeated, across some tens of amorphous oxides of In or Sn with various other cations. At the same structures, 34 r²SCAN levels differed in VASP by 0.03 eV, and 70 formation energies by 0.05 (root mean squares; 2 and 4% of the gap). From each method's conduction edge, 136 levels lay on average 0.53 eV higher in r²SCAN than in the RPA with G₀W₀'s edge, and 0.38 higher in HSE06 (20 and 14% of G₀W₀'s gap). DD-PBE0's and HISS's differed from the RPA's by 2 and 4% of it (root mean squares), though their gaps are 19 and 23% wider. None of those was a one-electron level, or that of a hydroxyl's own search. The following tests are of the same methods in amorphous In–Ga–Zn oxides, and not in this film. At 34 sites r²SCAN's search was repeated with twice the effort and another seed. Of their 60 forms, 49 kept their energy within 0.05 eV. Seven came out lower, by up to 0.4 eV (about 30% of r²SCAN's gap), and four higher, by up to 0.75. Forms in five compositions were relaxed again in cells eight times as large, in r²SCAN at the lower cutoff and with no new search. Some bare vacancies then gave their electrons to the band, and fell by 0.4 to 1.5 eV (30% of r²SCAN's gap or more), so the small cell can hold forms that a film wouldn't. They were all three neutral ones whose filled level lay within 0.3 eV of the conduction edge, three of 13 from there to 0.7, and seven of nine at +1 within 0.6, but none of 13 deeper forms. With electrons kept at the defect, 39 levels moved by 0.05 eV (root mean square; 4% of that gap), and 81 formation energies by 0.06, but 20 others, in which more than five atoms move over 0.5 Å, by 0.18 (15%). Those tests were made before starts that rearrange the film were added at −1. With about twice the starts, that form's energy then stayed within 0.05 eV at 11 of 16 sites, fell at two, by up to 0.7 eV (about half of r²SCAN's gap), and rose at three, by up to 0.5. In cells eight times as large, 20 forms with two electrons trapped beside one H were relaxed again too. Five of the nine whose filled level lay over r²SCAN's conduction edge or within 0.3 eV of it gave them to the band, but none of 11 deeper ones. With their electrons kept, their levels moved by 0.05 eV (root mean square; 3% of r²SCAN's gap).", "lab_check": "Nothing that this method gives for defects in this film has been checked against measurements. Against six measured amorphous oxides with Sn or Mg, HSE06's gaps were on average 31% too narrow, and HISS's and DD-PBE0's 12 and 15% off (root mean squares). What follows is of the same method in oxides of In, Ga and Zn alone. We found no measured thermodynamic level or formation energy of this defect in an amorphous film, so those and their trends with composition are unchecked. In crystalline ZnO, r²SCAN makes H on an O site a shallow donor, as is observed. Five of hydrogen's harmonic wavenumbers in crystalline ZnO and In₂O₃ were 5.3% from measured ones in r²SCAN (root mean square, with the stretches' anharmonicity taken out), which just misses our bar of 5%. This defect's two were 8% low and 5% high. HSE06's gap of amorphous InGaZnO₄ is 21% under measured ones, and DD-PBE0's and HISS's are 8 to 9% over.", "cell": {"atoms": "Sn31 Zn31 O93", "side_Å": 12.39, "film's_density_g/cm³": 6.2}, "site": "cell 6, site 138 (Sn2Zn2), an O that was chosen at random, apart from its cell's others", "that_O_in_the_perfect_film": {"its_metals_(and_how_many_O_each_has)": "Zn at 1.94 Å (4 O), Sn at 2.16 Å (6 O), Sn at 2.21 Å (6 O), Zn at 2.24 Å (5 O)", "Bader_charge_e": -1.29, "electron's_potential_energy_over_the_mean_at_O_eV": 0.07, "atoms_within_3.5_Å_xyz": "O 0.00 0.00 0.00; Zn 0.64 1.43 -1.15; Sn 0.21 -2.13 -0.28; Sn -1.71 1.27 0.60; Zn 0.91 -0.14 2.04; O -0.52 1.25 2.32; O 0.49 -2.07 1.69; O -1.18 2.27 -1.08; O 2.13 -1.79 -0.74; O -1.78 -2.23 -0.51; O -2.59 -0.39 1.66; O 1.66 0.79 -2.69; O -1.66 -0.52 -2.85"}, "cell's_gap_eV": {"r²SCAN": 1.15, "HSE06": 2.26, "DD-PBE0": 3.09, "HISS": 3.25, "HSE06, relaxed": 2.33}, "calculated_static_permittivity_in_the_correction": 13.5, "charges": [{"charge": "+1", "starting_structures": "28", "hydrogen_is": "H on metal", "hydrogen": [{"nearest_O_Å": 2.612, "its_metals": "Zn at 1.62 Å (3 O), Zn at 1.86 Å (4 O)", "Bader_charge_e": -0.45}], "from_the_chosen_site_Å": 0.87, "film's_change": {"furthest_move": "O by 0.76 Å", "move_over_0.5_Å": "3 O and 1 Sn", "bonds_broken": "2 Sn–O and 1 Zn–O", "bonds_made": "1 Sn–O and 1 Zn–O"}, "atoms_within_3.5_Å_xyz": "H 0.00 0.00 0.00; Zn -0.05 1.17 -1.11; Zn 0.26 -0.38 1.80; O -1.32 0.94 2.05; O -0.34 -2.27 1.40; O 1.39 -2.11 -0.95; Sn -0.45 -2.71 -0.54; O -1.91 1.85 -1.16; O 0.86 0.48 -2.78; Sn -2.72 1.28 0.57; O 2.21 -0.24 2.15; O 3.00 0.68 -0.68; Zn 2.42 -0.60 -2.12; O 1.02 2.75 -1.54; O -2.37 -2.26 -0.76", "H's_wavenumbers_cm⁻¹": [1619, 740, 504], "formation_energy_eV": {"r²SCAN": 2.95, "HSE06": 2.96, "DD-PBE0": 3.33, "HISS": 3.58, "HSE06, relaxed": 3.0}, "of_which_the_images'_correction_in_r²SCAN_eV": 0.14, "a_lower_form_one_hop_away": {"hop": "from H on metal to a hydroxyl", "barrier_in_r²SCAN_eV": 1.66, "formation_energy_eV": {"r²SCAN": 2.52, "HSE06": 2.38, "DD-PBE0": 2.74, "HISS": 2.95, "HSE06, relaxed": 2.42}}, "to_add_for_a_free_energy_eV": {"for its H, against 0.05 bar of H₂": {"100 °C": 0.29}, "note": "Those two gases can't be in equilibrium together. In H₂, water sets a far lower potential for O, which wasn't calculated."}}, {"charge": "0", "starting_structures": "7, of which 5 gave electrons to the conduction band", "hydrogen_is": "H on metal", "hydrogen": [{"nearest_O_Å": 2.556, "its_metals": "Sn at 1.78 Å (5 O)", "Bader_charge_e": -0.42}], "trapped_electrons": {"in_a_bond_or_lone_pair_whose_level_is_mixed_with_r²SCAN's_highest_valence_state,_or_lies_under_it": "Sn with 4 O (and gains 0.69 e)"}, "from_the_chosen_site_Å": 0.94, "film's_change": {"furthest_move": "Sn by 1.88 Å", "move_over_0.5_Å": "4 Sn, 14 O and 7 Zn", "bonds_broken": "7 Sn–O and 8 Zn–O", "bonds_made": "6 Sn–O and 7 Zn–O"}, "trapped_electrons'_Kohn–Sham_level_eV": {"HSE06": -1.84, "DD-PBE0": -2.63, "HISS": -2.61, "HSE06, relaxed": -1.76}, "formation_energy_eV": {"r²SCAN": 5.88, "HSE06": 5.97, "DD-PBE0": 6.01, "HISS": 6.47, "HSE06, relaxed": 5.94}}, {"charge": "−1", "starting_structures": "78, of which 52 gave electrons to the conduction band, 4 trapped their charge elsewhere in the film and 1 went to another place or bonding", "hydrogen_is": "H on metal", "hydrogen": [{"nearest_O_Å": 2.545, "its_metals": "Sn at 1.81 Å (5 O), Zn at 2.04 Å (4 O)", "Bader_charge_e": -0.44}], "trapped_electrons": {"of_the_highest_filled_level": "Sn with 4 O has 20% (and gains 0.82 e), Zn with 3 O has 12% (and gains 0.25 e)", "closest_of_those_metals": "Sn–Zn at 2.68 Å, against 3.04 in the perfect film"}, "from_the_chosen_site_Å": 0.91, "film's_change": {"furthest_move": "O by 1.77 Å", "move_over_0.5_Å": "2 O, 2 Zn and 2 Sn", "bonds_broken": "2 Sn–O and 3 Zn–O", "bonds_made": "1 Sn–O and 5 Zn–O"}, "atoms_within_3.5_Å_xyz": "H 0.00 0.00 0.00; Sn 0.18 -1.76 0.39; Zn 0.65 1.93 -0.08; O 2.14 -1.37 0.05; O 1.57 1.21 -1.74; O -1.86 -1.93 0.23; O -1.82 -0.11 -2.12; O 0.33 -1.45 2.38; Zn -0.19 0.70 -2.73; O 0.64 2.05 1.90; O -1.19 2.75 -0.15; Zn 1.05 0.38 2.84; O -0.18 -2.56 -1.69; Sn -1.74 2.10 1.71; Zn 3.14 0.10 -1.12", "H's_wavenumbers_cm⁻¹": [1526, 812, 644], "trapped_electrons'_Kohn–Sham_level_eV": {"r²SCAN": 0.05, "HSE06": -0.51, "DD-PBE0": -1.26, "HISS": -1.03, "HSE06, relaxed": -0.68}, "formation_energy_eV": {"r²SCAN": 4.62, "HSE06": 4.31, "DD-PBE0": 3.99, "HISS": 4.39, "HSE06, relaxed": 4.26}, "of_which_the_images'_correction_in_r²SCAN_eV": 0.08, "to_add_for_a_free_energy_eV": {"note": "Those two gases can't be in equilibrium together. In H₂, water sets a far lower potential for O, which wasn't calculated."}}], "level_(+1/−1)_from_the_conduction_edge_eV": {"r²SCAN": 0.84, "HSE06": 0.68, "DD-PBE0": 0.33, "HISS": 0.4, "HSE06, relaxed": 0.63}, "that_level_with_the_lower_forms_one_hop_away_eV": {"r²SCAN": 1.05, "HSE06": 0.97, "DD-PBE0": 0.63, "HISS": 0.72, "HSE06, relaxed": 0.92}, "stable_charge_at_the_conduction_edge,_before_any_hop": {"r²SCAN": "+1", "HSE06": "+1", "DD-PBE0": "+1", "HISS": "+1", "HSE06, relaxed": "+1"}, "those_methods_agree_on_it": true, "formation_energy_of_this_site's_vacancy_with_no_H,_before_any_settling_elsewhere,_by_charge_eV": {"+2": {"r²SCAN": 3.1, "HSE06": 3.35, "DD-PBE0": 4.09, "HISS": 4.47, "HSE06, relaxed": 3.44}, "0": {"r²SCAN": 3.99, "HSE06": 3.87, "DD-PBE0": 3.95, "HISS": 4.41, "HSE06, relaxed": 3.84}}, "energy_of_filling_it_from_H₂,_for_each_H,_with_electrons_at_the_conduction_edge_eV": {"from charge 0 to +1": {"r²SCAN": -1.04, "HSE06": -0.92, "DD-PBE0": -0.62, "HISS": -0.83, "HSE06, relaxed": -0.84}, "from charge +2 to +1": {"r²SCAN": -0.15, "HSE06": -0.39, "DD-PBE0": -0.76, "HISS": -0.89, "HSE06, relaxed": -0.44}}, "notes": ["At charge 0, the form given is a separate and much higher structure, and not the lowest charge's form with one electron fewer, so no level is taken from it.", "At charge −1, in r²SCAN, the highest filled level lies over the conduction edge or within 0.3 eV of it, so in a larger cell the band may take its electrons."], "note_on_the_runs": "A run of rough relaxations has up to four, with the time of all and the steps of the longest.", "run_times": ["rough r²SCAN relaxations of a search, in our DFT code, 52 runs (155 atoms): 88 to 3,092 s each on 4 vCPUs (AMD EPYC, Intel Xeon).", "relaxations with a learned potential, and not DFT, 2 runs (155 atoms): 4 to 8 s each on one shared H100.", "r²SCAN relaxation and single point, in our DFT code, 4 runs (155 atoms): 226 to 844 s each on 8 vCPUs (Intel Xeon).", "single points in HSE06, DD-PBE0, HISS, with the search for lower states, in our DFT code, 4 runs (155 atoms): 39 to 131 s each on one H100.", "HSE06 relaxation and single point, in our DFT code, 4 runs (155 atoms): 25 to 63 s each on one H100.", "r²SCAN force constants by finite differences, in our DFT code, 3 runs (155 atoms): 179 to 358 s each on 8 vCPUs (AMD EPYC, Intel Xeon).", "the molecule O₂ in each method, in our DFT code (2 atoms): 215 s on 8 vCPUs (AMD EPYC).", "the molecule H₂ in each method, in our DFT code (2 atoms): 148 s on 8 vCPUs (AMD EPYC).", "single points in r²SCAN, HSE06, DD-PBE0, HISS, with the search for lower states, in our DFT code (155 atoms): 110 s on one H100.", "single points in HSE06, with the search for lower states, in our DFT code (155 atoms): 39 s on one H100."]}